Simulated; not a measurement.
{"formula": "CoPa2S6", "space_group": "P2_1/c", "property": "refractive index and optical absorption", "method": {"name": "r²SCAN by independent particles, moved to HSE06's gap, without excitons, local fields, phonons or spin–orbit coupling", "program": "dft", "known_error": "We have no test on magnets, and in our tests on 54 other crystals with direct gaps over 1.2 eV, it missed the refractive index measured below the gap by 3% on average."}, "notes": ["HSE06 can open a false gap in a magnetic chalcogenide, pnictide or intermetallic compound of V, Cr, Fe, Co or Ni that is really a metal, or make a real gap far too wide: in one of our tests three times the measured one.", "The onsets share the error of HSE06's gap. In our tests on 44 magnetic insulators of 3d metals, HSE06 missed the measured gap, mostly an edge of absorption, by 0.7 eV on average, and was usually too wide.", "Coordinates of k are in the reciprocal axes of the conventional cell.", "The remaining notes are on the crystal's structure and ground state.", "Few compounds of Pa have been made, so a missing competing phase is likelier than usual.", "r²SCAN can choose the wrong magnetic order, or give one to a crystal that really has none."], "caution": "Some of these results are doubtful; see the notes after them.", "structure": {"cell": {"a": 5.93, "b": 7.01, "c": 10.291, "beta": 124.49}, "sites": [["Co", "2a", 0, 0, 0], ["Pa", "4e", 0.191, 0.1288, 0.7456], ["S", "4e", 0.0961, 0.18, 0.4403], ["S", "4e", 0.2768, 0.6625, 0.4475], ["S", "4e", 0.3803, 0.029, 0.2485]], "relaxed_in": "r²SCAN", "starting_structure": "a calculated one from the Alexandria database"}, "values": {"refractive_index_at_long_wavelengths": 3.74, "electronic_permittivity": 14.0, "refractive_index_at_589_nm": 3.97, "refractive_index_at_589_nm_by_polarisation": {"at 7° from a": 3.92, "along b": 3.9, "nearly perpendicular to the ab plane": 4.08}, "birefringence_at_long_wavelengths": 0.22, "birefringence_at_589_nm": 0.178, "abbe_number": null, "onset_of_direct_absorption_at_1_per_μm_eV": 1.23, "onset_above_band_gap_eV": 0.17, "onset_of_direct_absorption_at_10_per_μm_eV": 1.43, "direct_absorption_at_589_nm_per_μm": 39, "efficiency_of_an_ideal_solar_cell_0.5_μm_thick_by_direct_absorption_percent": 27.0}, "ground_state": {"method": "r²SCAN", "program": "dft", "energy_above_hull_meV_per_atom": 0, "magnetic_order": "ferromagnetic"}, "notes_on_the_results": {"notes": ["Every transition is moved up by 0.70 eV, which makes the least direct gap 1.22 eV, as in HSE06. The band gap in HSE06 is 1.06 eV, and without phonons nothing is absorbed between the two.", "The transition across r²SCAN's least direct gap, at a point near k = (0.15, 0.03, −0.56), is weak: its Kane energy 2|p|²/m is 0.17 eV, as a mean over polarisations. The first transition at that point whose mean Kane energy is 1 eV or more lies 1.50 eV higher.", "Some polarisation reaches 1 per μm at 1.22 eV, and at 1.31 eV all of them do, a spread of 0.09 eV. The first polarisation lies at 21° from c and the last at 17° from a, 87° apart.", "Up to 8 eV, the mean ε₂, smoothed by 0.1 eV, has a peak of 14 at 2.1 eV.", "Light of 589 nm lies above the direct gap, so the index there is the real part of a complex one, which we haven't tested and which can change fast with the wavelength. The mean index doesn't rise from 656 nm to 486, where it is 4.27 and 3.52, so it has no Abbe number.", "Sunlight (AM1.5G) offers 45.3 mA/cm² above the band gap of 1.06 eV, of which a film 500 nm thick on a mirror, with no reflection at its front, absorbs 38.4 by direct transitions. With only the radiative loss of a perfect absorber with that gap, a film's efficiency would be 27.0%. That is as uncertain as the absorption near the edge.", "The shift exceeds the gap that it corrects, so the strength of the absorption near the edge is uncertain. Where that absorption is strong, the index is uncertain too, even at long wavelengths. In a magnet one shift for all transitions is crude, and those within an ion's own shell, which colour many such crystals, are missing. If p, d or f levels of Pa form a band edge, spin–orbit coupling mixes them, which can brighten a weak or forbidden transition, though not one that parity forbids, and can shrink the spread between polarisations. r²SCAN misplaces the f levels of Pa, so the transitions from or to them are unreliable.", "The remaining notes are on the crystal's structure and ground state.", "Without a U, the gap in r²SCAN of a compound with moments on an open d shell can be several times too narrow."]}, "run_times": {"this_property": ["HSE06 single point with band energies (18 atoms, 24 k-points, bands at 11 k-points, spin-polarised): 10 min on 16 vCPUs (Intel Xeon).", "r²SCAN single point with independent-particle optics, 2 runs (18 atoms, 128 k-points, spin-polarised): 98 s (1 k-point for the optics, 84 empty bands) and 26 min (127 empty bands, k·p interpolation between the k-points) on 16 vCPUs (AMD EPYC).", "Together these used 10 vCPU-hours."]}}